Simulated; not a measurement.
{"formula": "SrZn2Bi2", "space_group": "Fmmm", "property": "Bader charges", "method": {"name": "r²SCAN+rVV10, with Bader's analysis of the density", "program": "our DFT code", "known_error": "In our tests on over 100 crystals, our DFT code's and VASP's mean charges of an element differed by 0.01 e in the median, and by about 0.3 e at most, in perchlorates, where our DFT code's match a calculation with all the electrons."}, "notes": ["A Bader charge is not an oxidation state: in a salt it's usually smaller, and in an alloy it also counts how the atoms share the space.", "Our own script averages the atoms' charges, and gives any maximum of the density on a bond between two like atoms of a non-metal or metalloid to those atoms.", "Electrons between the atoms, as in an electride, count as an atom's unless the density has a maximum there.", "The values leave out spin–orbit coupling."], "caution": "The crystal's structure or ground state is in some doubt; see the notes after the results.", "values": {"mean_charges_e": {"Sr": 1.43, "Zn": -0.08, "Bi": -0.63}, "mean_basin_volumes_Å3": {"Sr": 21.8, "Zn": 20.7, "Bi": 35.5}}, "structure": {"cell": {"a": 7.045, "b": 7.109, "c": 10.717}, "sites": [["Sr", "4a", 0, 0, 0], ["Zn", "8i", 0, 0, 0.3892], ["Bi", "8f", 0.25, 0.25, 0.25]], "relaxed_in": "r²SCAN+rVV10", "starting_structure": "a calculated one from the Alexandria database"}, "ground_state": {"method": "r²SCAN+rVV10", "program": "our DFT code", "energy_above_hull_meV_per_atom": 118, "magnetic_order": "none"}, "notes_on_the_results": {"notes": ["The remaining notes are on the crystal's structure and ground state.", "The crystal's structure is within 0.1 Å of space group I4/mmm.", "Another structure of this formula, one built by analogy with a form of SrZn₂Sb₂, in space group P-3m1, lies 61 meV per atom below the crystal."]}, "run_times": {"this_property": ["Our DFT code, r²SCAN+rVV10 single point with Bader charges (5 atoms, 720 k-points): 28 s on 4 vCPUs (Intel Xeon)."]}}